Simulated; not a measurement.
{"formula": "In4Te3", "space_group": "Pnnm", "property": "Seebeck coefficient against doping and temperature", "of": {"carriers": "electrons"}, "method": {"name": "Boltzmann equation at a constant relaxation time, on HSE06's bands with spin–orbit coupling, as our own script fitted them to its levels and r²SCAN's", "program": "The DFT code and BoltzTraP2 26.3.1", "known_error": "In our tests on 16 doped crystals with gaps under 1 eV in r²SCAN, it missed 66 measured coefficients by 20 μV/K in the median, and nine in ten by under 70. Our checks add no k-points between the lines that a note describes, so a value can occasionally be off by several times what they show, above all where many bands cross near an edge, as in a supercell."}, "notes": ["The undoped values hang on the gap, and the coefficient above all on the assumption that electrons and holes have the same relaxation time. At 300 K they hold only for a perfect crystal, since a real one's defects can outnumber so few carriers.", "Each mass is that of one parabolic band with as many electrons and the same conductivity or Seebeck coefficient. Those are of the electrons alone, and count the undoped crystal's own among them.", "The values without an axis are for grains of all orientations side by side.", "While one sign of carrier conducts, the coefficient depends on how the relaxation time changes with energy, and not on its length. The second set of values has scattering in proportion to the density of states, which in doped crystals missed measurements by more, nearly always falling short, and sometimes had the wrong sign.", "Doping only moves the Fermi level in the static crystal's bands, which is crude at 10²¹ per cm³. Phonon drag and polarons are left out, and whether the crystal can be so doped or so heated isn't calculated."], "caution": "The crystal's structure or ground state is in some doubt; see the notes after the results.", "structure": {"cell": {"a": 12.838, "b": 15.713, "c": 4.454}, "sites": [["In", "4g", 0.0257, 0.1852, 0], ["In", "4g", 0.1063, 0.4292, 0], ["In", "4g", 0.1456, 0.0375, 0], ["In", "4g", 0.1554, 0.7145, 0], ["Te", "4g", 0.3525, 0.4241, 0], ["Te", "4g", 0.3598, 0.0961, 0], ["Te", "4g", 0.3628, 0.7758, 0]], "relaxed_in": "r²SCAN+rVV10", "starting_structure": "a measured one from the Crystallography Open Database"}, "values": {"net_doping_per_cm3": [1e+18, 1e+19, 1e+20, 1e+21], "seebeck_coefficient_microvolt_per_K": {"300 K": [-273, -107, -91, -28], "600 K": [-398, -247, -158, -57], "900 K": [-214, -339, -211, -80]}, "seebeck_coefficient_with_scattering_by_density_of_states_microvolt_per_K": {"300 K": [-239, -56, 17, -4], "600 K": [-303, -124, 2, -14], "900 K": [-167, -183, -42, -18]}, "seebeck_coefficient_by_axis_microvolt_per_K": {"a": {"300 K": [-277, -111, -95, -29], "600 K": [-421, -260, -167, -59], "900 K": [-358, -362, -220, -83]}, "b": {"300 K": [-275, -114, -94, -27], "600 K": [-389, -256, -160, -50], "900 K": [-120, -333, -209, -69]}, "c": {"300 K": [-269, -97, -79, -30], "600 K": [-379, -221, -142, -62], "900 K": [-175, -313, -198, -87]}}, "conductivity_over_relaxation_time_1e18_per_ohm_m_s": {"300 K": [0.17, 1.6, 11, 71], "600 K": [0.15, 1.3, 10, 68], "900 K": [0.34, 1.1, 9.2, 63]}, "conductivity_over_relaxation_time_by_axis_1e18_per_ohm_m_s": {"a": {"300 K": [0.18, 1.7, 13, 93], "600 K": [0.16, 1.5, 13, 89], "900 K": [0.33, 1.3, 11, 83]}, "b": {"300 K": [0.16, 1.5, 12, 73], "600 K": [0.14, 1.3, 11, 68], "900 K": [0.4, 1.1, 9.4, 62]}, "c": {"300 K": [0.18, 1.5, 8.3, 48], "600 K": [0.14, 1.2, 7.6, 47], "900 K": [0.28, 0.9, 6.7, 45]}}, "undoped_seebeck_coefficient_microvolt_per_K": {"300 K": -101, "600 K": -81, "900 K": -112}, "undoped_seebeck_coefficient_with_scattering_by_density_of_states_microvolt_per_K": {"300 K": -374, "600 K": -187, "900 K": -112}, "undoped_seebeck_coefficient_by_axis_microvolt_per_K": {"a": {"300 K": -477, "600 K": -317, "900 K": -298}, "b": {"300 K": 267, "600 K": 102, "900 K": -9}, "c": {"300 K": -388, "600 K": -148, "900 K": -68}}, "undoped_conductivity_over_relaxation_time_1e18_per_ohm_m_s": {"300 K": 0.00022, "600 K": 0.038, "900 K": 0.31}, "undoped_conductivity_over_relaxation_time_by_axis_1e18_per_ohm_m_s": {"a": {"300 K": 0.00017, "600 K": 0.031, "900 K": 0.27}, "b": {"300 K": 0.00031, "600 K": 0.052, "900 K": 0.39}, "c": {"300 K": 0.00018, "600 K": 0.031, "900 K": 0.26}}, "undoped_carriers_of_each_sign_per_cm3": {"300 K": 720000000000000.0, "600 K": 1.5e+17, "900 K": 1.7e+18}, "fermi_level_above_the_conduction_band_bottom_eV": {"300 K": [-0.02, 0.08, 0.24, 0.48], "600 K": [-0.1, 0.03, 0.2, 0.47], "900 K": [-0.18, -0.05, 0.15, 0.45]}, "conductivity_mass_in_electron_masses": {"300 K": [0.17, 0.18, 0.25, 0.4], "600 K": [0.2, 0.21, 0.28, 0.41], "900 K": [0.26, 0.26, 0.31, 0.45]}, "seebeck_mass_in_electron_masses": {"300 K": [0.18, 0.18, 0.69, 0.95], "600 K": [0.28, 0.33, 0.71, 0.96], "900 K": [0.5, 0.54, 0.76, 0.92]}, "highest_power_factor_over_relaxation_time_1e10_W_per_m_K2_s": {"300 K": 11, "600 K": 33, "900 K": 54}, "doping_at_that_power_factor_per_cm3": {"300 K": 3e+20, "600 K": 3e+20, "900 K": 4e+20}, "seebeck_coefficient_at_that_power_factor_microvolt_per_K": {"300 K": -63, "600 K": -110, "900 K": -137}, "with_a_coefficient_of_at_least_100_microvolt_per_K": {"highest_power_factor_over_relaxation_time_1e10_W_per_m_K2_s": {"300 K": 1.9}, "doping_at_that_power_factor_per_cm3": {"300 K": 1e+19}, "seebeck_coefficient_at_that_power_factor_microvolt_per_K": {"300 K": -100}}, "gap_of_these_bands_eV": 0.44}, "ground_state": {"method": "r²SCAN+rVV10", "program": "dft", "energy_above_hull_meV_per_atom": 0, "magnetic_order": "none"}, "notes_on_the_results": {"notes": ["The bands are r²SCAN's, corrected by a fit to HSE06's own levels at 34 k-points. Near the edges the fit misses a point that is left out of it by about 5 meV, on average.", "The bands have a gap of 0.44 eV, against a gap of 0.31 eV in r²SCAN with spin–orbit coupling.", "The sums count the calculated bands' states within 1.2 eV of the band edges, with BoltzTraP2's limit on the Fermi function's argument (fd._FD_XMAX) set to 60. For the second set, our script finds the mean squared velocity at each energy in bins of 0.005 meV, on up to eight randomly shifted k-meshes.", "BoltzTraP2 interpolated the bands from 674 k-points that symmetry leaves distinct, and misses further points near the edges by about 3 meV. The crystal's lattice planes lie up to 15.7 Å apart, so each k-point near a band edge was put on a line of 16 across the zone, at right angles to those planes. As a check, the sums were repeated with lines of half as many, and with a Fourier series that is smoother from one line to the next, each time with other random shifts. That changes the given tables of Seebeck coefficients and conductivities by 4% or less, with a coefficient's size taken as at least 86 μV/K and at most 500.", "The undoped crystal's own electrons and holes change the coefficient by 10 μV/K or more up to 10¹⁸ per cm³ at 600 K and up to 10¹⁹ at 900 K, and the second set's often at heavier doping and lower temperature too. Those values hang on the gap, and on giving electrons and holes the same relaxation time.", "The highest power factor is sought among the dopings of 10¹⁷ to 10²¹ per cm³ that give the coefficient the carriers' own sign, and leave the Fermi level within 0.5 eV of the gap. At 300 K its coefficient is under 100 μV/K in size, so the carriers' own conduction of heat would leave a poor thermoelectric.", "The remaining notes are on the crystal's structure and ground state.", "The ground state's band edges weren't searched for again with spin–orbit coupling, so its gap with that may be too wide.", "In r²SCAN+rVV10, a gap as narrow as this crystal's is often half the real one, or less."]}, "run_times": {"this_property": ["r²SCAN single point, 2 runs (28 atoms): 38 s (12 k-points) and 64 s (60 k-points) on 4 vCPUs (Intel Xeon 6975P-C).", "r²SCAN single point with band energies (28 atoms, 24 k-points, bands at 66 k-points): 4 s on one H100 GPU.", "r²SCAN single point with band energies (28 atoms, 24 k-points, bands at 4 k-points): 34 s on 4 vCPUs (Intel Xeon 6975P-C).", "r²SCAN+SOC single point with band energies, 23 runs (28 atoms, 24 k-points): from 54 s (bands at 4 k-points) to 9.3 min (bands at 40 k-points) on 16 vCPUs, summing to 82 min.", "Gaussian-process model of a hybrid's correction to the bands, 3 runs: 2 s each on 4 vCPUs (AMD EPYC), summing to 6 s.", "HSE06+SOC single point with band energies, 5 runs (28 atoms, 6 k-points, bands at 6 k-points, light settings): 6.5 to 24 min each on 32 vCPUs, summing to 72 min.", "BoltzTraP2, band interpolation and Boltzmann transport, 3 runs (28 atoms, 16 bands): from 16 s to 25 s (both of those: 674 irreducible k-points) on 4 vCPUs (AMD EPYC), summing to 61 s.", "Together these used 61 vCPU-hours and 4 s of an H100."]}}